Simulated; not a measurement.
{"formula": "KLi3B4O8", "space_group": "R-3", "property": "band gap", "method": {"name": "HSE06, without phonons or spin–orbit coupling, but for the values that name the coupling", "program": "dft"}, "notes": ["Coordinates of k are in the reciprocal axes of the conventional cell."], "structure": {"cell": {"a": 9.192, "c": 19.75}, "sites": [["K", "3a", 0, 0, 0], ["K", "6c", 0, 0, 0.3252], ["Li", "3b", 0, 0, 0.5], ["Li", "6c", 0, 0, 0.1685], ["Li", "18f", 0.0205, 0.4072, 0.7176], ["B", "18f", 0.0034, 0.5949, 0.4207], ["B", "18f", 0.0106, 0.5047, 0.1662], ["O", "18f", -0.0004, 0.7833, 0.5346], ["O", "18f", 0.005, 0.5076, 0.3669], ["O", "18f", 0.0518, 0.8158, 0.1138], ["O", "18f", 0.047, 0.2285, 0.2156]], "relaxed_in": "r²SCAN", "starting_structure": "a measured one from the Crystallography Open Database"}, "values": {"band_gap_eV": 7.11, "gap_type": "indirect", "valence_top_at": "zone-boundary point k = (0, 0, 1.5)", "conduction_bottom_at": "Γ", "least_direct_gap_eV": 7.26, "least_direct_gap_at": "Γ", "band_gap_with_spin_orbit_eV": 7.11}, "ground_state": {"method": "r²SCAN", "program": "dft", "energy_above_hull_meV_per_atom": 0, "band_gap_eV": 5.92, "magnetic_order": "none"}, "notes_on_the_results": {"notes": ["Spin–orbit coupling doesn't change the gap in r²SCAN on this structure, and so is taken not to change HSE06's."], "on_the_method": {"known_error": "In our tests on 19 crystals other than halides to which it gave over 6 eV, HSE06 missed the measured gap, mostly an edge of absorption, by 0.65 eV on average, and was usually too narrow."}}, "run_times": {"this_property": ["HSE06 single point with band energies (48 atoms, 16 k-points, bands at 2 k-points): 45 s on 16 vCPUs (AMD EPYC).", "r²SCAN+SOC single point with band energies (48 atoms, 3×3×3 k-mesh, with a search for the band edges over many further k-points): 26 s on 16 vCPUs (AMD EPYC).", "Together these used 19 vCPU-minutes.", "Of these, the runs added for a study of the band edges with spin–orbit coupling (methods run: r²SCAN+SOC) used 6.9 vCPU-minutes.", "A calculation may also rest on runs that weren't added for it."]}}